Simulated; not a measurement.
{"material": "amorphous SiO₂/largely crystalline HfO₂ with an oxide layer of 75% Ac and 25% Mg", "family": "dipole layers between amorphous silica and largely crystalline hafnia", "design": {"dopant": "Mg", "codopant": "Ac", "share": 75}, "added_cations_1e14_per_cm2": {"Ac": 5.44, "Mg": 1.81}, "method": "Learned potentials made this structure. NEP89 quenched the two films, and PET-MAD relaxed them, and then, with every mass set to 25 u, melted the middle of the stack at 5000 K, held it at 3200 K for 4.5 ps, cooled it to 1400 K in 9 ps and then to 100 K, and relaxed it. r²SCAN at 500 eV (PAW, Γ point, dipole correction) then relaxed it for up to 12 steps, towards 0.12 eV/Å. Atoms tagged 0 stayed where the potentials put them, and those tagged 2 moved as one body. The undoped stacks' and crystalline oxides' values were calculated beforehand in the DFT code, with the same PAW files. A threshold shift is the vacuum step of a blank, which is the same stack with a layer of HfO₂, less this stack's.", "check_against_measurements": "This method missed its check: for six elements, differences between mean shifts were 0.32 V off, where 0.25 was allowed and predicting no change gives 0.44. That supports a large change's direction, and not its size. The other quantities are unchecked. No measured shift was compared for Ac.", "limits": "There is no silicon channel, gate metal or fixed charge, and the layer was put at the interface by hand. The potentials have no explicit long-range electrostatics. PET-MAD's energies favour large dipoles more than r²SCAN's do, so it probably exaggerates differences between layers. The slab's free faces can set its gap. The melt's height is fixed by an assumed volume for each oxide, which the added thickness mostly repeats.", "note": "This is one small glass. Its step scatters from glass to glass by 0.6 to 1.2 V, depending on the layer, so only the mean of many is a prediction. A state's shares are as the DFT code divides it among the atoms, and another division would give other shares.", "zero_of_the_shifts": "The blank only adds HfO₂ to HfO₂, which should shift nothing, yet its vacuum step lies 0.26 ± 0.05 V from that of the stack with no layer, for an unknown cause. So the zero of these shifts is unsure by about that much, and those from the blank were mostly more negative than the measured ones.", "threshold_shift_of_all_cells_V": {"mean": -0.437, "standard_error": 0.076, "cells": 127, "mean_from_the_stack_with_no_layer": -0.168}, "r2SCAN": {"vacuum_step_hafnia_less_silica_eV": -0.55, "slab_gap_eV": 3.339, "highest_filled_state_shares": {"Si": 0.0, "O": 0.95, "Hf": 0.05, "Ac": 0.0, "Mg": 0.0}, "lowest_empty_state_shares": {"Si": 0.0, "O": 0.51, "Hf": 0.47, "Ac": 0.01, "Mg": 0.0}, "threshold_shift_V": -0.61, "largest_force_left_eV_per_angstrom": 0.095, "dopants": {"Ac": {"effective_coordination_number": 5.88, "oxygen_bond_angstrom": 2.549, "share_of_its_oxygens_on_Si": 0.33, "share_of_its_oxygens_on_Hf": 0.7}, "Mg": {"effective_coordination_number": 3.83, "oxygen_bond_angstrom": 2.028, "share_of_its_oxygens_on_Si": 0.62, "share_of_its_oxygens_on_Hf": 0.5}}, "Si_O_Si_bridges": 44, "oxygens_on_one_Si": 8, "O_O_bonds": 0}, "structure_from_the_learned_potentials": {"cell_angstrom": [10.5, 10.5, 30.0], "elements": "Si Si O O Si O Si O Si Si O O O O O O Si O O Si O O Si O O O O O Si O O O O Si O O Si Si O O Si O Si Si O O Si Si O O O O O O Si O O O O O O O Si O O Si O Si Si O O Si O O O O O O Hf O Hf O O O Hf O O O O O O O Hf O O Hf O O O Hf O Hf Hf Hf Hf O Hf O Hf Hf O Hf O O O O O Hf O O Hf Hf O O Hf Hf O O O O O O O O O Hf Hf O O O Hf O Hf Hf O O Ac O Ac Ac O O Mg Ac O O Ac Ac O Mg O O O", "tags": "0101000011100001110111100100111111100110000111000101011000111001111011102221111221112111112212221111212212212112212121122121211112111222112111121111111111111111111", "positions_angstrom": [[4.026, 0.804, 6.363], [8.861, 4.636, 10.533], [7.85, 9.579, 5.517], [8.125, 6.003, 10.1], [6.425, 9.243, 6.275], [7.815, 1.216, 8.731], [9.622, 6.257, 6.192], [5.628, 2.714, 9.01], [4.928, 7.866, 10.947], [2.521, 2.738, 10.901], [2.437, 5.634, 12.36], [0.784, 2.546, 5.672], [5.471, 4.987, 5.723], [0.204, 5.222, 5.492], [9.85, 6.064, 7.811], [6.121, 7.662, 9.857], [6.976, 2.188, 9.748], [1.868, 9.855, 9.726], [6.724, 6.075, 7.784], [6.679, 6.234, 9.376], [10.127, 4.291, 9.641], [3.426, 4.004, 10.327], [10.27, 3.216, 12.504], [9.876, 7.841, 5.845], [8.093, 5.905, 5.683], [1.901, 7.965, 11.75], [2.8, 4.302, 5.611], [1.184, 4.244, 7.685], [6.755, 7.414, 13.177], [8.894, 9.919, 12.851], [1.364, 6.16, 9.74], [2.213, 1.923, 9.557], [9.074, 2.04, 12.266], [4.687, 4.032, 9.289], [5.684, 5.098, 9.977], [3.598, 0.368, 7.896], [8.024, 10.09, 8.64], [2.326, 6.534, 11.017], [5.448, 7.001, 12.3], [4.524, 2.376, 6.207], [1.084, 0.961, 5.975], [5.212, 10.276, 5.891], [9.383, 9.387, 6.087], [7.714, 10.052, 14.007], [3.598, 2.591, 14.574], [1.445, 10.456, 12.332], [1.238, 4.073, 6.073], [2.177, 0.593, 8.685], [4.113, 4.438, 7.864], [3.013, 9.239, 14.762], [6.049, 7.687, 5.876], [3.732, 6.949, 10.346], [2.629, 0.649, 5.494], [4.607, 9.335, 11.414], [7.449, 2.16, 12.613], [6.734, 9.429, 7.877], [9.28, 9.691, 7.692], [1.032, 0.646, 7.563], [7.847, 3.46, 10.177], [1.075, 3.085, 11.557], [8.036, 7.66, 12.166], [10.432, 10.447, 5.394], [4.257, 4.004, 6.306], [6.629, 1.642, 11.27], [6.823, 6.314, 14.344], [8.769, 8.951, 11.483], [8.022, 9.592, 10.202], [0.467, 5.274, 8.705], [1.286, 9.375, 11.161], [7.396, 5.584, 16.814], [10.263, 8.818, 10.969], [6.55, 6.152, 6.19], [5.536, 9.806, 23.794], [8.002, 8.387, 22.452], [2.986, 9.93, 23.908], [6.439, 8.997, 18.924], [9.697, 4.835, 15.736], [0.269, 1.121, 21.894], [3.974, 2.524, 16.482], [0.009, 9.958, 23.951], [9.838, 1.383, 23.598], [1.653, 8.998, 17.164], [0.271, 8.228, 21.901], [9.224, 6.271, 19.238], [9.604, 4.721, 23.465], [1.56, 10.182, 20.195], [9.382, 2.342, 20.078], [10.463, 4.183, 18.495], [8.308, 10.037, 20.427], [0.144, 4.765, 21.702], [3.097, 6.587, 23.835], [8.026, 4.535, 22.281], [3.575, 9.642, 16.637], [0.601, 3.046, 23.744], [8.47, 6.413, 23.925], [6.757, 9.991, 22.224], [6.988, 0.972, 13.677], [3.887, 6.144, 15.024], [5.401, 5.19, 21.842], [5.448, 6.413, 16.313], [5.565, 1.331, 21.989], [5.195, 7.682, 19.598], [4.241, 8.27, 23.346], [1.93, 3.042, 22.218], [9.625, 6.278, 17.113], [2.753, 8.296, 21.932], [1.642, 9.993, 22.301], [6.971, 6.963, 20.44], [4.292, 1.083, 23.598], [9.98, 0.471, 19.913], [5.137, 8.362, 16.516], [9.663, 8.062, 23.503], [0.41, 6.473, 23.806], [5.259, 8.653, 21.53], [2.831, 4.835, 21.991], [7.322, 4.135, 19.518], [5.818, 1.774, 24.606], [1.816, 4.756, 18.825], [10.297, 7.631, 15.659], [8.688, 2.993, 24.306], [6.967, 6.362, 22.408], [9.142, 4.307, 20.125], [8.076, 0.903, 22.877], [2.184, 3.083, 20.108], [4.36, 4.97, 23.5], [8.348, 8.123, 19.42], [3.64, 8.913, 18.876], [0.354, 0.299, 15.396], [2.08, 6.468, 20.092], [3.517, 3.047, 23.669], [10.278, 8.869, 19.057], [2.493, 3.744, 17.258], [1.134, 6.466, 17.754], [5.589, 6.799, 23.782], [2.771, 1.178, 22.077], [1.724, 6.497, 22.237], [6.686, 3.839, 17.717], [5.39, 2.235, 18.128], [6.049, 4.326, 24.286], [2.92, 0.981, 17.476], [10.188, 9.435, 16.666], [9.594, 0.572, 17.887], [1.672, 8.203, 19.072], [6.878, 2.84, 23.367], [9.44, 4.58, 12.082], [3.544, 2.158, 11.967], [6.965, 0.324, 17.305], [4.969, 6.183, 18.259], [3.649, 1.131, 19.729], [0.004, 2.603, 16.466], [6.552, 8.935, 13.793], [4.922, 0.583, 15.929], [7.874, 4.676, 14.949], [4.145, 0.282, 13.271], [7.008, 3.53, 13.33], [7.919, 2.677, 16.734], [4.459, 4.41, 13.329], [1.864, 7.21, 14.437], [8.517, 8.15, 17.421], [0.117, 0.683, 13.539], [8.329, 10.048, 15.459], [5.291, 4.154, 16.162], [0.185, 2.761, 13.977]]}, "structure_after_r2SCAN": {"cell_angstrom": [10.5, 10.5, 30.0], "elements": "Si Si O O Si O Si O Si Si O O O O O O Si O O Si O O Si O O O O O Si O O O O Si O O Si Si O O Si O Si Si O O Si Si O O O O O O Si O O O O O O O Si O O Si O Si Si O O Si O O O O O O Hf O Hf O O O Hf O O O O O O O Hf O O Hf O O O Hf O Hf Hf Hf Hf O Hf O Hf Hf O Hf O O O O O Hf O O Hf Hf O O Hf Hf O O O O O O O O O Hf Hf O O O Hf O Hf Hf O O Ac O Ac Ac O O Mg Ac O O Ac Ac O Mg O O O", "tags": "0101000011100001110111100100111111100110000111000101011000111001111011102221111221112111112212221111212212212112212121122121211112111222112111121111111111111111111", "positions_angstrom": [[4.026, 0.804, 6.363], [8.864, 4.625, 10.519], [7.85, 9.579, 5.517], [8.136, 5.992, 10.083], [6.425, 9.243, 6.275], [7.815, 1.216, 8.731], [9.622, 6.257, 6.192], [5.628, 2.714, 9.01], [4.914, 7.88, 10.846], [2.541, 2.755, 10.855], [2.446, 5.612, 12.286], [0.784, 2.546, 5.672], [5.471, 4.987, 5.723], [0.204, 5.222, 5.492], [9.85, 6.064, 7.811], [6.134, 7.664, 9.793], [6.975, 2.183, 9.741], [1.872, 9.819, 9.656], [6.724, 6.075, 7.784], [6.687, 6.224, 9.375], [10.122, 4.278, 9.615], [3.396, 4.04, 10.262], [10.298, 3.197, 12.44], [9.876, 7.841, 5.845], [8.093, 5.905, 5.683], [1.936, 7.965, 11.702], [2.8, 4.302, 5.611], [1.184, 4.244, 7.685], [6.75, 7.407, 13.077], [8.923, 9.89, 12.792], [1.348, 6.18, 9.713], [2.201, 1.93, 9.524], [9.111, 2.019, 12.176], [4.693, 4.034, 9.287], [5.694, 5.09, 9.982], [3.598, 0.368, 7.896], [8.024, 10.09, 8.64], [2.347, 6.534, 10.968], [5.439, 7.029, 12.201], [4.524, 2.376, 6.207], [1.084, 0.961, 5.975], [5.212, 10.276, 5.891], [9.383, 9.387, 6.087], [7.732, 10.016, 13.934], [3.596, 2.513, 14.441], [1.461, 10.481, 12.216], [1.238, 4.073, 6.073], [2.177, 0.593, 8.685], [4.113, 4.438, 7.864], [3.056, 9.174, 14.63], [6.049, 7.687, 5.876], [3.727, 6.948, 10.243], [2.629, 0.649, 5.494], [4.588, 9.36, 11.249], [7.498, 2.13, 12.559], [6.734, 9.429, 7.877], [9.28, 9.691, 7.692], [1.032, 0.646, 7.563], [7.848, 3.454, 10.16], [1.095, 3.101, 11.491], [8.07, 7.62, 12.114], [10.432, 10.447, 5.394], [4.257, 4.004, 6.306], [6.65, 1.599, 11.243], [6.812, 6.289, 14.227], [8.802, 8.915, 11.44], [8.039, 9.577, 10.182], [0.467, 5.274, 8.705], [1.306, 9.354, 11.101], [7.428, 5.542, 16.682], [10.287, 8.776, 10.904], [6.55, 6.152, 6.19], [5.572, 9.716, 23.617], [8.037, 8.297, 22.274], [3.022, 9.84, 23.73], [6.456, 8.922, 18.82], [9.726, 4.79, 15.581], [0.305, 1.036, 21.729], [4.007, 2.45, 16.33], [0.045, 9.867, 23.773], [9.873, 1.293, 23.42], [1.669, 8.906, 16.977], [0.292, 8.124, 21.721], [9.25, 6.202, 19.114], [9.64, 4.63, 23.287], [1.583, 10.095, 20.034], [9.472, 2.28, 19.919], [10.491, 4.151, 18.339], [8.318, 10.002, 20.254], [0.179, 4.692, 21.537], [3.133, 6.497, 23.658], [8.061, 4.445, 22.103], [3.6, 9.588, 16.478], [0.637, 2.956, 23.567], [8.506, 6.323, 23.748], [6.793, 9.901, 22.047], [7.064, 0.968, 13.647], [3.911, 6.117, 14.932], [5.446, 5.067, 21.673], [5.474, 6.378, 16.172], [5.601, 1.241, 21.811], [5.2, 7.598, 19.431], [4.276, 8.179, 23.168], [1.966, 2.952, 22.041], [9.62, 6.208, 16.967], [2.789, 8.206, 21.754], [1.678, 9.903, 22.124], [6.976, 6.858, 20.272], [4.328, 0.993, 23.421], [10.02, 0.393, 19.753], [5.172, 8.304, 16.43], [9.698, 7.972, 23.325], [0.446, 6.383, 23.629], [5.296, 8.543, 21.377], [2.867, 4.744, 21.814], [7.359, 4.029, 19.384], [5.854, 1.683, 24.429], [1.85, 4.703, 18.652], [10.23, 7.571, 15.525], [8.724, 2.903, 24.129], [7.002, 6.271, 22.231], [9.175, 4.233, 19.968], [8.112, 0.813, 22.699], [2.193, 3.019, 19.948], [4.396, 4.88, 23.322], [8.37, 8.049, 19.292], [3.655, 8.843, 18.717], [0.33, 0.22, 15.257], [2.123, 6.405, 19.92], [3.553, 2.957, 23.492], [10.301, 8.799, 18.912], [2.531, 3.683, 17.114], [1.161, 6.405, 17.577], [5.625, 6.709, 23.605], [2.806, 1.088, 21.9], [1.76, 6.407, 22.06], [6.677, 3.812, 17.584], [5.386, 2.214, 17.999], [6.085, 4.236, 24.109], [2.905, 0.93, 17.304], [10.188, 9.365, 16.521], [9.634, 0.517, 17.747], [1.69, 8.131, 18.878], [6.914, 2.75, 23.189], [9.462, 4.571, 12.058], [3.615, 2.19, 11.863], [6.997, 0.287, 17.247], [4.992, 6.069, 18.12], [3.69, 1.076, 19.552], [0.039, 2.534, 16.371], [6.546, 8.938, 13.662], [4.946, 0.526, 15.801], [7.892, 4.639, 14.825], [4.17, 0.268, 13.168], [7.064, 3.513, 13.24], [7.929, 2.652, 16.646], [4.51, 4.385, 13.271], [1.832, 7.13, 14.377], [8.508, 8.092, 17.323], [0.148, 0.672, 13.428], [8.312, 9.942, 15.392], [5.327, 4.086, 15.967], [0.23, 2.716, 13.89]]}, "run_times": ["melt and quench of 2 cells with the learned potential PET-MAD, 64 runs (163 atoms): 2,132 to 4,833 s each on 4 vCPUs (AMD EPYC, Intel Xeon).", "r²SCAN relaxation, 127 runs (163 atoms): 269 to 2,180 s each on 16 vCPUs (AMD EPYC, Intel Xeon).", "HSE06 single point, 4 runs (163 atoms): 701 to 1,604 s each on 16 vCPUs (AMD EPYC, Intel Xeon)."]}